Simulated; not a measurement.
{"formula": "WSe6ICl6", "space_group": "P-1", "property": "orbital make-up of the electronic states", "method": {"name": "r²SCAN+U+rVV10 (U = 3 eV on W), with Löwdin's projections of the states", "program": "our DFT code", "known_error": "In our tests on eleven compounds of Cr to Ni, VASP's U, which acts on other orbitals than our DFT code's, gave the d states 1 to 9 points more of the valence edge, in one made the lowest empty state another band's, and moved the d states' centre up by up to 0.4 eV and the anion's p down by up to 0.6 in the five where those were compared, while another choice of orbitals often changes a share by 10 to 60% of itself."}, "notes": ["Our DFT code projects the states on free atoms' orbitals, made orthogonal by Löwdin's method, and our own script averages over energy, so counts and shares are approximate.", "A shell's centre is the mean energy of the middle 80% of its filled states, over all its element's atoms, and its marks are the means around their 10% and 90% points. Its count includes its share of the bonds, so a formally empty shell has one too.", "Energies are from the valence-band top, and states are counted down to −17 eV. A shell may have gaps between its marks, so its centre is a mean and needn't be a level. Weight in a distant band can pull a mark far out, and the centre too.", "The U lowers the filled states of the shell that it acts on and raises the empty ones, so these figures depend on its size.", "The shares of the highest filled and the lowest empty state are means over any states that are degenerate with them. Those within 0.3 eV can differ, since a flatter band nearby can outweigh that state.", "The rest of the states lies in shells that aren't named, such as most elements' outer s, or in no orbital, as between the atoms. Most metals' empty p shells aren't projected on, so their neighbours' counts and shares take in part of that weight.", "These states are calculated without spin–orbit coupling, which would split I 5p, Se 4p and W 5d.", "The remaining notes are on the crystal's structure and ground state.", "The magnetic orders were compared without spin–orbit coupling, which is strong on W, and can change which is lowest.", "r²SCAN+U+rVV10 can choose the wrong magnetic order, or give one to a crystal that really has none.", "A U can give moments to a compound with one d electron that really has none, as it does the metal SrVO₃, and VO₂, whose ions really pair."], "caution": "The crystal's structure or ground state is in some doubt; see the notes after the results.", "values": {"filled_shells": {"W 5d": {"electrons_per_atom": 4.1, "centre_eV": null, "lower_mark_eV": null, "upper_mark_eV": -1.3}, "Se 4p": {"electrons_per_atom": 3.9, "centre_eV": -2.95, "lower_mark_eV": null, "upper_mark_eV": -0.4}, "I 5p": {"electrons_per_atom": 4.9, "centre_eV": -1.81, "lower_mark_eV": -4.8, "upper_mark_eV": -0.7}, "Cl 3p": {"electrons_per_atom": 5.4, "centre_eV": -2.79, "lower_mark_eV": -4.9, "upper_mark_eV": -1.3}}, "shares_within_0.3_eV_of_the_valence_band_top_percent": {"Se 4p": 64, "Cl 3p": 18, "W 5d": 10, "I 5p": 4, "the rest": 4}, "shares_within_0.3_eV_of_the_conduction_band_bottom_percent": {"W 5d": 62, "Cl 3p": 29, "Se 4p": 5, "I 5p": 1, "the rest": 3}, "shares_of_the_highest_filled_state_percent": {"Se 4p": 44, "Cl 3p": 33, "W 5d": 19, "I 5p": 1, "the rest": 3}, "shares_of_the_lowest_empty_state_percent": {"W 5d": 65, "Cl 3p": 26, "Se 4p": 6, "the rest": 3}, "other_spins_edge_below_the_valence_band_top_eV": 0.06, "other_spins_edge_above_the_conduction_band_bottom_eV": 0.3, "top_and_bottom_have_opposite_spins": false}, "structure": {"cell": {"a": 6.666, "b": 7.407, "c": 8.014, "alpha": 92.51, "beta": 98.06, "gamma": 95.83}, "sites": [["W", "1a", 0, 0, 0], ["Se", "2i", 0.3533, 0.7215, 0.6235], ["Se", "2i", 0.4366, 0.4822, 0.2274], ["Se", "2i", 0.4762, 0.2449, 0.62], ["I", "1g", 0, 0.5, 0.5], ["Cl", "2i", 0.0841, 0.0131, 0.2939], ["Cl", "2i", 0.1244, 0.7181, 0.983], ["Cl", "2i", 0.3237, 0.1439, 0.9735]], "relaxed_in": "r²SCAN+U+rVV10 (U = 3 eV on W)", "starting_structure": "a calculated one from the Materials Project"}, "ground_state": {"method": "r²SCAN+U+rVV10", "program": "our DFT code", "energy_above_hull_meV_per_atom": 0, "magnetic_order": "ferromagnetic", "kind_of_order_is_decided_in_this_method": false}, "notes_on_the_results": {"notes": ["Part of W 5d lies far down, among the s bands, which pull its lower mark down to −10.6 eV, and can pull its centre too, which comes out at −4.41 eV, so neither is given as a value.", "Part of Se 4p lies far down, among the s bands, which pull its lower mark down to −7.5 eV, so that isn't given as a value.", "The remaining notes are on the crystal's structure and ground state.", "The magnetic order is undecided, since the lowest states are too close to rank with confidence.", "The gap depends on the order: in r²SCAN+U+rVV10 and on the same k-points, another state, with opposed spins and no net moment, has a gap that is 0.17 eV wider.", "The electrons with a U may settle in several states, and this is the lowest that a search found in this cell.", "The gap in r²SCAN+U+rVV10 may be too narrow, but a U on Mo or W can also open a gap in a crystal that is really a metal."]}, "run_times": {"this_property": ["Our DFT code, r²SCAN+U+rVV10 single point with density of states (14 atoms, 4×4×4 k-mesh, 504-point k-mesh for the density of states, spin-polarised): 2.2 min on 16 vCPUs (AMD EPYC)."]}}